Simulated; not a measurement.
{"formula": "BaSr3O4", "space_group": "Cmmm", "property": "vacancy", "of": {"defect": "Ba vacancy", "charge": 0}, "method": {"name": "r²SCAN supercell, relaxed in a fixed cell", "program": "dft", "known_error": "In 25 pure metals the vacancy's energy was 0.3 eV from the measured one on average and up to 1.1 eV off, and five vacancies other than O's in compounds with a gap were 0.2 to 1.1 eV too low; no alloy or metallic compound was checked, and of magnetic compounds only two oxides, whose O vacancies were 0.3 and 0.9 eV too high."}, "notes": ["It is in a supercell of 64 atoms that repeats every 10.5 Å.", "In the compound the chemical potential of Ba is at most its element's, and wherever it is lower, the vacancy costs less by as much.", "Only the neutral defect was calculated, though in a crystal with a gap a charged one may cost less.", "The remaining notes are on the crystal's structure and ground state.", "The gap in r²SCAN is typically 20 to 30% too narrow, by our tests."], "caution": "Some of these results are doubtful; see the notes after them.", "values": {"formation_energy_with_its_atom_put_in_its_element_eV": 7.2, "the_same_with_no_atom_moved_eV": 8.48, "element_as": "bcc Ba (space group Im-3m)", "change_of_net_moment_muB": null}, "structure": {"cell": {"a": 7.45, "b": 10.521, "c": 3.715}, "sites": [["Ba", "2a", 0, 0, 0], ["Sr", "2b", 0.5, 0, 0], ["Sr", "4f", 0.25, 0.25, 0.5], ["O", "4h", 0.261, 0, 0.5], ["O", "4i", 0, 0.255, 0]], "relaxed_in": "r²SCAN", "starting_structure": "a calculated one from the Alexandria database"}, "ground_state": {"method": "r²SCAN", "program": "dft", "energy_above_hull_meV_per_atom": 26, "magnetic_order": "none"}, "notes_on_the_results": {"notes": ["Relaxing moves the nearest atoms: 6 O by 0.15 Å outwards on average.", "It has no moment. A state with 2.0 μB lies 0.11 eV lower in this cell. It was set aside, since it lies higher once each has its estimated correction for band filling. That estimate is rough for such a vacancy, so its moment is unsure. The crystal's gap in r²SCAN is 3.17 eV, and the vacancy leaves 2.0 holes in the valence band or near it. Electrons or holes crowd the band of so small a cell, and an estimate of that, 0.29 eV, has been taken off the energy. Even so, the vacancy's energy can lie 0.5 eV from a lone one's.", "Many real oxides, nitrides and halides trap a hole on one or two anions beside a cation's vacancy, and a functional without exact exchange tends to spread it. So such a vacancy's empty levels may lie much deeper in the gap, and nothing here shows that it is a shallow acceptor.", "A learned potential (PET-OMat) gave DFT its first guess, and found no other low minimum by pushing the atoms around this vacancy. Three further starting structures for DFT had a new bond between two of the vacancy's anions. Those gave no clearly lower form. Also relaxed: the same site from a starting structure with bonded anions, 0.79 eV higher (its largest move is O's 2.93 Å and its shortest new contact is O–O at 1.48 Å); the same site from a starting structure with bonded anions, 1.23 eV higher (its largest move is O's 1.12 Å and its shortest new contact is O–O at 1.54 Å); the same site from a starting structure with bonded anions, 1.69 eV higher (its largest move is O's 1.20 Å and its shortest new contact is O–O at 1.53 Å).", "The remaining notes are on the crystal's structure and ground state.", "Learned potentials relaxed some other structures of this formula and put them higher, and DFT didn't calculate them, so one may still be lower."]}, "run_times": {"this_property": ["The learned potential PET-OMat, relaxations of a supercell with a vacancy (63 atoms, 1 defect position): 27 s on 16 vCPUs (Intel Xeon).", "r²SCAN relaxation in a fixed cell, 6 runs (9 k-points): from 18 s (63 atoms, 4 steps) to 96 s (63 atoms, 15 steps) on 16 vCPUs (Intel Xeon), summing to 4.3 min.", "r²SCAN single point, 10 runs (63 atoms): from 11 s (9 k-points) to 53 s (9 k-points, spin-polarised) on 16 vCPUs, summing to 5.8 min.", "r²SCAN single point, 2 runs (8 atoms): 7 s (72 k-points) and 8 s (128 k-points) on 4 vCPUs (Intel Xeon).", "Together these used 2.8 vCPU-hours.", "Its runs, timed or not, include those on the perfect crystal, but not any shared ones behind its element's energy."]}}